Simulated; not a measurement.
{"material": "amorphous Sb₂₇Ge₁₇Se₅₆", "family": "infrared chalcogenide glasses", "design": {"base": "Se", "second": "Ge", "second_percent": 17, "third": "Sb", "third_percent": 27, "fourth": null, "fourth_percent": 0}, "nominal_atomic_percent": {"Ge": 17.0, "Sb": 27.0, "Se": 56.0}, "method": "One cell of this glass, which learned potentials quenched from the melt and DFT then relaxed. One cell's values scatter about the glass's. The melts were cooled under a load, which was chosen to bring six trial glasses near their measured densities. So fast a quench leaves more disorder than a real glass has, and the composition may really crystallise or unmix. VASP then calculated the cells in r²SCAN+rVV10 at one k-point, without spin. A cell counts as relaxed if no force is over 0.15 eV/Å. A learned potential proposes how the ions follow a strain or a field, and directions in which it slides are pinned. That can leave one cell's modulus a fifth too high. The moduli are Voigt's averages, an upper bound. Neighbours are counted within 0.4 Å of the sum of their covalent radii but not across four-membered rings, and their means are over the atoms. The mean bond length averages each kind of bond's median. The formation energy is from the elements' crystals and molecules, whose runs had their own cutoff and k-meshes, with no correction. The electrons' responses are plain r²SCAN's. The spectrum is of independent electrons on a finer mesh, with the empty bands raised by HSE06's shift. Tauc's line is fitted where α is 100,000 to 400,000 per cm. The index is at 1550 nm, from that spectrum alone. The index leaves out the defects' absorption, below the Tauc gap or under 0.25 eV in r²SCAN. A nearly gapless cell's index can be a fifth from the others'.", "check_against_measurements": {"summary": "Against measurements on chalcogenide films and glasses, this method's mean error, and its root-mean-square error in a change, were: density 3% low and 4% (32 cases, and 1 with no value); Young's modulus 14% low and 20% (32 cases); index 7% high and 11% (18 cases); dielectric constant κ 4% high and 24% (8 cases, and 2 with no value); Tauc gap 22% low and 29% (27 cases). Over amorphous materials of all sorts, they were 1% high and 2% for 50 bond lengths, and 1% high and 13% for 53 coordination numbers. Between like materials the Tauc gap did no better than predicting no change. There were too few cases to judge dielectric constant κ. No formation energy or thermal conductivity was compared.", "properties": {"density": {"bar": "met", "least_change_taken_as_resolved": "10%"}, "Young's modulus": {"bar": "missed, with an error in a change of 20%, against a bar of 13% and 44% for predicting no change", "least_change_taken_as_resolved": "22%"}, "refractive index": {"bar": "missed, with an error in a change of 11%, against a bar of 3.5% and 22% for predicting no change", "least_change_taken_as_resolved": "13%"}, "mean bond length": {"bar": "missed, with an error in a change of 2.7% among films, against a bar of 2% and 22% for predicting no change", "least_change_taken_as_resolved": "4%"}, "mean coordination number": {"bar": "missed, with an error in a change of 13% (15% among films), against a bar of 10% and 69% for predicting no change", "least_change_taken_as_resolved": "17%"}}, "failed": {"Tauc gap, between like materials": "an error in a change of 29%, against a bar of 9% and 24% for predicting no change"}}, "doubts": ["Its gap in r²SCAN is under 0.25 eV on the spectrum's finer mesh, and defect levels often inflate such a cell's ε∞, which here is 10.7."], "atoms_in_the_cell": {"Ge": 17, "Sb": 28, "Se": 57}, "density_g_per_cm3": 4.93, "youngs_modulus_gpa": 21.057, "mean_coordination": 2.647, "mean_bond_length_angstrom": 2.556, "formation_energy_ev_per_atom": -0.164, "static_dielectric_constant": 18.039, "refractive_index": 3.223, "tauc_gap_ev": 1.261, "bulk_modulus_gpa": 15.807, "shear_modulus_gpa": 8.238, "electronic_dielectric_constant": 10.687, "hse06_gap_between_levels_at_gamma_ev": 0.609, "failures": [], "structure_from_the_learned_potential": {"cubic_cell_side_angstrom": 14.521, "positions_angstrom": {"Ge": [[9.48, 6.572, 0.956], [3.745, 11.444, 3.925], [7.628, 14.179, 9.53], [2.2, 2.351, 11.402], [1.991, 10.678, 9.594], [6.372, 7.021, 6.974], [13.967, 4.115, 12.03], [7.491, 3.936, 14.13], [12.725, 10.151, 0.981], [10.653, 4.909, 12.762], [13.218, 0.474, 4.812], [6.221, 11.082, 3.874], [10.666, 8.194, 3.348], [12.51, 2.05, 10.174], [0.32, 3.913, 2.351], [6.974, 6.974, 12.99], [9.324, 5.924, 6.018]], "Sb": [[6.881, 3.95, 8.51], [4.581, 14.123, 11.482], [13.825, 7.635, 8.611], [7.855, 0.327, 13.327], [2.287, 2.99, 7.785], [5.922, 13.915, 6.319], [1.689, 11.319, 0.973], [6.524, 0.427, 3.615], [11.621, 0.009, 7.79], [13.457, 11.405, 12.01], [12.838, 0.987, 2.172], [6.578, 8.411, 3.755], [10.456, 11.377, 0.246], [3.328, 2.231, 3.934], [0.421, 0.368, 10.358], [10.02, 0.299, 1.899], [2.868, 7.119, 10.396], [10.133, 11.617, 8.755], [4.415, 8.071, 1.846], [1.815, 6.112, 5.028], [9.19, 5.474, 9.436], [7.456, 10.345, 8.815], [5.059, 9.494, 12.54], [10.703, 9.952, 11.017], [1.045, 13.158, 12.866], [0.951, 12.894, 6.858], [3.188, 4.513, 0.785], [13.774, 9.088, 4.903]], "Se": [[2.452, 5.667, 7.477], [11.199, 9.421, 5.267], [3.432, 7.554, 12.945], [9.539, 7.061, 12.915], [8.552, 8.02, 6.913], [8.005, 0.66, 7.418], [9.57, 13.424, 10.59], [7.286, 11.712, 5.883], [7.109, 4.834, 5.953], [13.058, 2.02, 12.639], [9.007, 1.187, 4.077], [3.26, 11.751, 6.23], [13.764, 6.519, 5.373], [12.542, 3.579, 2.301], [12.052, 13.053, 13.457], [10.65, 12.422, 2.626], [1.02, 3.564, 4.689], [14.026, 11.738, 2.271], [10.164, 3.516, 10.889], [6.824, 1.368, 11.031], [3.867, 3.091, 9.819], [1.651, 2.372, 1.148], [14.1, 9.462, 13.726], [13.821, 4.074, 9.671], [12.79, 5.827, 13.143], [12.951, 1.973, 6.662], [8.1, 9.472, 11.177], [0.669, 8.655, 10.685], [2.32, 14.339, 8.608], [4.774, 8.166, 5.737], [12.63, 7.953, 2.025], [10.101, 5.888, 3.781], [10.787, 4.838, 7.461], [13.204, 12.995, 9.233], [5.39, 10.067, 0.527], [5.801, 6.332, 9.158], [3.506, 1.325, 13.143], [1.145, 5.994, 1.585], [2.54, 9.452, 3.138], [3.084, 13.069, 2.311], [2.973, 11.658, 11.844], [1.716, 4.524, 12.483], [5.985, 12.459, 9.385], [6.662, 4.696, 12.042], [6.514, 1.955, 0.395], [4.391, 2.438, 6.306], [11.479, 7.84, 9.688], [14.071, 9.884, 7.396], [1.032, 14.45, 4.763], [3.99, 9.228, 9.34], [6.889, 12.738, 2.289], [6.97, 5.934, 0.894], [9.814, 3.538, 0.005], [9.017, 8.974, 1.822], [12.006, 13.107, 5.599], [5.994, 13.064, 13.406], [4.494, 4.378, 3.081]]}}, "structure_relaxed_by_dft": {"cubic_cell_side_angstrom": 14.55, "positions_angstrom": {"Ge": [[9.533, 6.438, 0.972], [3.734, 11.321, 3.796], [7.677, 14.181, 9.709], [2.159, 2.505, 11.253], [1.851, 10.996, 9.636], [6.401, 7.235, 7.087], [13.968, 4.141, 11.85], [7.539, 3.842, 14.129], [12.628, 10.054, 0.996], [10.671, 4.912, 12.788], [13.164, 0.351, 4.706], [6.236, 11.061, 3.948], [10.704, 8.084, 3.414], [12.965, 1.971, 9.672], [0.225, 3.865, 2.327], [6.919, 7.001, 13.144], [9.283, 6.006, 6.093]], "Sb": [[6.95, 4.328, 8.922], [4.33, 14.245, 11.514], [14.237, 7.76, 8.557], [7.655, 0.155, 13.428], [2.412, 2.988, 7.69], [5.923, 13.838, 6.497], [1.543, 11.116, 0.708], [6.547, 0.408, 3.818], [11.556, 14.509, 7.74], [13.381, 11.545, 12.087], [12.727, 0.92, 2.104], [6.633, 8.358, 3.819], [10.298, 11.235, 0.341], [3.327, 2.155, 3.849], [0.502, 0.371, 10.277], [9.902, 0.19, 1.953], [3.048, 7.444, 10.319], [10.09, 11.557, 8.954], [4.525, 8.021, 1.835], [1.98, 5.989, 4.935], [9.433, 5.769, 9.521], [7.475, 10.288, 9.284], [5.045, 10.111, 12.535], [10.97, 9.791, 11.003], [0.821, 13.309, 13.529], [1.032, 13.01, 6.696], [3.055, 4.475, 0.667], [13.938, 8.975, 4.782]], "Se": [[2.846, 5.604, 7.312], [11.349, 9.342, 5.272], [4.003, 7.655, 12.742], [9.596, 7.043, 13.001], [8.622, 8.172, 6.91], [7.968, 0.653, 7.606], [9.633, 13.396, 10.754], [7.294, 11.647, 5.994], [7.032, 4.98, 6.231], [13.122, 1.976, 12.27], [9.059, 1.108, 4.198], [3.366, 11.912, 6.09], [13.96, 6.453, 5.486], [12.464, 3.506, 2.44], [11.808, 12.984, 13.598], [10.581, 12.346, 2.695], [1.044, 3.477, 4.654], [14.005, 11.531, 2.262], [10.25, 3.703, 10.829], [6.897, 1.351, 11.216], [3.978, 3.097, 9.741], [1.496, 2.339, 1.035], [13.8, 9.4, 13.615], [13.876, 4.306, 9.5], [12.846, 5.69, 13.228], [12.831, 1.906, 6.488], [7.589, 9.693, 11.83], [0.742, 8.93, 10.734], [2.381, 14.51, 8.37], [4.782, 8.268, 5.772], [12.599, 7.818, 1.999], [10.126, 5.797, 3.906], [10.747, 4.839, 7.476], [13.266, 13.107, 9.177], [5.75, 9.89, 0.548], [5.935, 6.759, 9.382], [3.393, 1.513, 13.078], [1.036, 5.951, 1.563], [2.675, 9.207, 3.345], [3.031, 12.804, 2.092], [2.592, 12.128, 11.986], [1.682, 4.659, 12.365], [5.999, 12.461, 9.562], [6.566, 4.683, 12.116], [6.485, 1.931, 0.444], [4.477, 2.347, 6.187], [11.785, 7.922, 9.431], [14.455, 9.945, 7.186], [0.974, 14.464, 4.527], [3.973, 9.676, 9.359], [6.842, 12.836, 2.39], [7.081, 5.719, 1.018], [9.854, 3.35, 14.414], [8.999, 8.806, 1.89], [12.105, 12.985, 5.598], [5.563, 13.174, 13.556], [4.411, 4.337, 2.977]]}}, "run_times": ["melt and quench on a learned NEP in LAMMPS, and an anneal on PET-MAD-S 1.6, 6 runs (98 to 102 atoms): 915 to 1,157 s each on 4 vCPUs (AMD EPYC).", "r²SCAN+rVV10 relaxation in VASP, 6 runs (98 to 102 atoms): 484 to 2,407 s each on 16 vCPUs (AMD EPYC, Intel Xeon).", "r²SCAN response to a field in VASP, 4 runs (98 to 102 atoms): 2,229 to 3,463 s each on 16 vCPUs (AMD EPYC, Intel Xeon).", "r²SCAN+rVV10 force constants in VASP, 4 runs (98 to 102 atoms): 500 to 1,084 s each on 16 vCPUs (AMD EPYC, Intel Xeon).", "r²SCAN+rVV10 elastic constants in VASP, 6 runs (98 to 102 atoms): 654 to 1,270 s each on 16 vCPUs (AMD EPYC, Intel Xeon).", "HSE06 levels in VASP, 4 runs (98 to 102 atoms): 136 to 267 s each on 16 vCPUs (AMD EPYC, Intel Xeon).", "r²SCAN optical spectrum in VASP, 4 runs (98 to 102 atoms): 679 to 827 s each on 16 vCPUs (AMD EPYC, Intel Xeon)."]}